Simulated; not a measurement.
{"material": "amorphous SiO₂/largely crystalline HfO₂ with an oxide layer of 50% Nb and 50% W", "family": "dipole layers between amorphous silica and largely crystalline hafnia", "design": {"dopant": "W", "codopant": "Nb", "share": 50}, "added_cations_1e14_per_cm2": {"Nb": 3.63, "W": 3.63}, "method": "Learned potentials made this structure. NEP89 quenched the two films, and PET-MAD relaxed them, and then, with every mass set to 25 u, melted the middle of the stack at 5000 K, held it at 3200 K for 4.5 ps, cooled it to 1400 K in 9 ps and then to 100 K, and relaxed it. r²SCAN at 500 eV (PAW, Γ point, dipole correction) then relaxed it for up to 12 steps, towards 0.12 eV/Å. Atoms tagged 0 stayed where the potentials put them, and those tagged 2 moved as one body. The undoped stacks' and crystalline oxides' values were calculated beforehand in the DFT code, with the same PAW files. A threshold shift is the vacuum step of a blank, which is the same stack with a layer of HfO₂, less this stack's.", "check_against_measurements": "This method missed its check: for six elements, differences between mean shifts were 0.32 V off, where 0.25 was allowed and predicting no change gives 0.44. That supports a large change's direction, and not its size. The other quantities are unchecked. No measured shift was compared for Nb. No measured shift was compared for W.", "limits": "There is no silicon channel, gate metal or fixed charge, and the layer was put at the interface by hand. The potentials have no explicit long-range electrostatics. PET-MAD's energies favour large dipoles more than r²SCAN's do, so it probably exaggerates differences between layers. The slab's free faces can set its gap. The melt's height is fixed by an assumed volume for each oxide, which the added thickness mostly repeats.", "note": "This is one small glass. Its step scatters from glass to glass by 0.6 to 1.2 V, depending on the layer, so only the mean of many is a prediction. A state's shares are as the DFT code divides it among the atoms, and another division would give other shares.", "zero_of_the_shifts": "The blank only adds HfO₂ to HfO₂, which should shift nothing, yet its vacuum step lies 0.26 ± 0.05 V from that of the stack with no layer, for an unknown cause. So the zero of these shifts is unsure by about that much, and those from the blank were mostly more negative than the measured ones. This layer's mean shift is negative from the blank and positive from the stack with no layer, so the calculation doesn't show which way it moves a threshold.", "threshold_shift_of_all_cells_V": {"mean": -0.251, "standard_error": 0.067, "cells": 125, "mean_from_the_stack_with_no_layer": 0.015}, "r2SCAN": {"vacuum_step_hafnia_less_silica_eV": -0.981, "slab_gap_eV": 2.871, "highest_filled_state_shares": {"O": 0.95, "Si": 0.0, "Hf": 0.05, "Nb": 0.0, "W": 0.0}, "lowest_empty_state_shares": {"O": 0.33, "Si": 0.01, "Hf": 0.02, "Nb": 0.31, "W": 0.33}, "threshold_shift_V": -0.564, "largest_force_left_eV_per_angstrom": 0.076, "dopants": {"Nb": {"effective_coordination_number": 5.09, "oxygen_bond_angstrom": 1.948, "share_of_its_oxygens_on_Si": 0.18, "share_of_its_oxygens_on_Hf": 0.55}, "W": {"effective_coordination_number": 4.05, "oxygen_bond_angstrom": 1.797, "share_of_its_oxygens_on_Si": 0.24, "share_of_its_oxygens_on_Hf": 0.29}}, "Si_O_Si_bridges": 41, "oxygens_on_one_Si": 14, "O_O_bonds": 0}, "structure_from_the_learned_potentials": {"cell_angstrom": [10.5, 10.5, 30.0], "elements": "O Si Si Si O O O Si O O O O O O O Si O O Si Si O O Si O O Si O O Si O Si O Si O Si O O O Si O O O O O Si Si O O O Si O O O O Si O O Si O O O O O Si O Si O Si Si Si O O O O O Hf O Hf O O Hf Hf Hf Hf Hf O O O Hf O O O O Hf O Hf O O O O O O O O O O O O O Hf O Hf Hf O Hf Hf O O O O Hf Hf O O O Hf O O Hf O Hf Hf Hf O O O Hf O O O O Hf O O O O O Nb O Nb O O O O O W W O O O O W O O O W O O O Nb Nb O O O", "tags": "111010100110101011000100100011101000011111101111011010101000010100111010111121111111212121222221221212221222122122211111211122211122221122122121111111111111111111111111111111", "positions_angstrom": [[0.954, 6.281, 12.617], [6.105, 10.168, 9.915], [0.917, 7.555, 11.623], [6.634, 8.382, 7.361], [6.611, 4.508, 14.859], [3.826, 2.789, 8.676], [6.109, 9.256, 11.242], [9.465, 2.589, 8.129], [0.504, 2.255, 7.665], [9.043, 5.855, 17.18], [10.072, 7.689, 10.744], [0.215, 10.23, 7.622], [4.908, 6.81, 9.851], [9.564, 5.928, 5.941], [4.623, 0.428, 9.776], [0.152, 10.073, 5.987], [8.65, 0.972, 12.308], [3.483, 3.91, 16.138], [8.408, 1.641, 5.692], [4.251, 2.934, 7.136], [5.741, 6.997, 7.363], [1.89, 1.142, 9.742], [5.97, 5.375, 7.284], [7.142, 5.053, 6.22], [3.413, 5.223, 11.264], [5.689, 0.572, 5.954], [8.088, 7.968, 6.818], [10.138, 7.206, 8.252], [8.309, 1.741, 10.865], [10.318, 3.901, 12.445], [6.323, 5.929, 9.919], [8.391, 1.663, 7.327], [3.523, 3.874, 12.161], [6.766, 9.087, 8.803], [2.854, 0.858, 6.0], [1.548, 0.157, 5.327], [4.211, 0.313, 5.284], [9.421, 2.038, 9.68], [9.342, 6.719, 9.669], [2.255, 3.972, 13.182], [6.187, 5.235, 11.355], [5.376, 9.713, 13.65], [6.639, 2.028, 13.972], [4.683, 4.481, 6.837], [4.244, 10.494, 14.511], [3.702, 6.788, 10.97], [4.213, 7.693, 12.219], [7.99, 3.256, 11.335], [3.076, 2.492, 6.074], [3.363, 2.818, 17.318], [9.538, 5.221, 10.33], [6.43, 4.784, 8.719], [7.7, 6.825, 9.679], [9.149, 4.119, 7.732], [0.877, 4.79, 13.274], [2.651, 0.53, 7.61], [2.236, 7.47, 10.657], [9.586, 7.378, 6.718], [9.504, 0.503, 5.293], [8.792, 3.213, 5.293], [6.974, 1.133, 5.103], [3.578, 2.528, 11.241], [6.045, 9.573, 6.448], [3.492, 1.668, 9.835], [5.433, 1.809, 6.99], [8.686, 4.574, 6.238], [7.141, 0.904, 10.142], [5.571, 8.528, 12.566], [9.004, 4.474, 11.697], [1.196, 0.878, 8.244], [8.271, 5.377, 12.827], [10.424, 8.464, 5.821], [9.001, 10.463, 20.238], [8.552, 2.594, 21.184], [1.506, 10.431, 20.738], [5.069, 3.147, 15.097], [10.256, 1.236, 23.082], [3.362, 4.166, 20.779], [5.25, 5.192, 20.649], [6.983, 6.773, 19.139], [1.597, 1.446, 19.29], [10.328, 3.876, 20.79], [10.359, 9.178, 20.784], [5.109, 1.42, 19.39], [6.756, 5.015, 24.47], [1.626, 2.62, 21.078], [5.007, 8.967, 24.835], [6.366, 8.005, 15.79], [5.007, 7.599, 23.364], [3.263, 5.646, 19.344], [3.251, 3.765, 22.884], [6.755, 6.483, 23.076], [10.259, 3.764, 22.887], [10.255, 5.014, 24.473], [3.253, 1.236, 23.079], [2.894, 9.469, 17.365], [5.003, 3.718, 24.835], [1.508, 8.964, 24.836], [9.761, 10.263, 14.78], [10.254, 6.484, 23.08], [2.888, 8.186, 19.046], [1.508, 3.717, 24.847], [1.505, 0.907, 24.897], [8.505, 0.91, 24.896], [10.297, 2.475, 19.252], [8.502, 6.162, 24.894], [6.762, 3.763, 22.887], [5.006, 0.908, 24.889], [0.875, 10.093, 18.206], [5.006, 2.349, 23.363], [6.763, 9.012, 22.881], [8.468, 1.499, 19.242], [1.505, 7.599, 23.362], [1.504, 6.16, 24.894], [8.506, 7.601, 23.362], [1.491, 6.563, 19.61], [4.859, 2.151, 17.172], [6.657, 0.319, 18.486], [3.379, 2.939, 19.068], [1.552, 5.109, 21.088], [10.256, 10.261, 24.467], [3.367, 9.382, 20.778], [1.507, 7.837, 21.244], [4.976, 2.693, 21.169], [3.257, 6.484, 23.08], [6.758, 10.264, 24.466], [10.258, 9.013, 22.88], [5.163, 8.508, 17.924], [6.759, 3.923, 20.865], [8.747, 7.744, 21.195], [1.505, 2.352, 23.371], [8.508, 2.353, 23.369], [3.255, 10.26, 24.466], [8.511, 3.718, 24.846], [10.278, 5.363, 19.421], [4.77, 6.244, 14.563], [3.254, 5.013, 24.471], [6.759, 1.235, 23.076], [4.891, 0.108, 20.831], [5.007, 6.161, 24.897], [8.509, 8.967, 24.837], [4.918, 6.876, 19.363], [3.255, 9.012, 22.879], [8.412, 8.949, 17.397], [8.399, 5.118, 20.858], [0.794, 8.876, 12.592], [9.099, 2.413, 14.826], [6.399, 5.494, 13.286], [4.416, 10.124, 16.092], [8.724, 6.64, 19.672], [1.034, 1.158, 13.283], [2.01, 1.95, 17.317], [3.148, 7.73, 16.271], [4.683, 7.819, 21.098], [9.253, 0.964, 17.37], [1.056, 10.109, 13.943], [4.83, 7.066, 16.128], [4.811, 4.014, 13.172], [10.388, 7.903, 15.901], [6.609, 7.409, 13.111], [6.797, 2.726, 19.26], [0.0, 6.183, 16.29], [1.296, 6.081, 17.469], [5.1, 5.863, 17.381], [0.391, 5.085, 14.826], [8.16, 1.177, 14.16], [1.42, 10.017, 15.875], [4.122, 1.569, 14.354], [2.888, 9.8, 13.914], [10.048, 9.936, 16.816], [6.69, 9.544, 17.011], [7.304, 0.134, 15.564], [3.39, 0.272, 18.874], [10.271, 7.852, 19.198]]}, "structure_after_r2SCAN": {"cell_angstrom": [10.5, 10.5, 30.0], "elements": "O Si Si Si O O O Si O O O O O O O Si O O Si Si O O Si O O Si O O Si O Si O Si O Si O O O Si O O O O O Si Si O O O Si O O O O Si O O Si O O O O O Si O Si O Si Si Si O O O O O Hf O Hf O O Hf Hf Hf Hf Hf O O O Hf O O O O Hf O Hf O O O O O O O O O O O O O Hf O Hf Hf O Hf Hf O O O O Hf Hf O O O Hf O O Hf O Hf Hf Hf O O O Hf O O O O Hf O O O O O Nb O Nb O O O O O W W O O O O W O O O W O O O Nb Nb O O O", "tags": "111010100110101011000100100011101000011111101111011010101000010100111010111121111111212121222221221212221222122122211111211122211122221122122121111111111111111111111111111111", "positions_angstrom": [[1.23, 6.176, 12.604], [6.13, 10.175, 9.896], [1.154, 7.42, 11.576], [6.634, 8.382, 7.361], [7.044, 4.338, 14.709], [3.826, 2.789, 8.676], [6.086, 9.245, 11.189], [9.465, 2.589, 8.129], [0.504, 2.255, 7.665], [9.567, 5.81, 17.213], [10.271, 7.533, 10.762], [0.215, 10.23, 7.622], [5.118, 6.791, 9.922], [9.564, 5.928, 5.941], [4.661, 0.413, 9.689], [0.152, 10.073, 5.987], [8.951, 0.748, 12.178], [3.971, 3.722, 16.063], [8.408, 1.641, 5.692], [4.251, 2.934, 7.136], [5.741, 6.997, 7.363], [1.914, 1.136, 9.736], [5.97, 5.375, 7.284], [7.142, 5.053, 6.22], [3.676, 5.114, 11.267], [5.689, 0.572, 5.954], [8.088, 7.968, 6.818], [10.138, 7.206, 8.252], [8.443, 1.628, 10.866], [10.648, 3.798, 12.308], [6.49, 5.884, 9.928], [8.391, 1.663, 7.327], [3.793, 3.763, 12.158], [6.766, 9.087, 8.803], [2.854, 0.858, 6.0], [1.548, 0.157, 5.327], [4.211, 0.313, 5.284], [9.478, 1.973, 9.643], [9.476, 6.633, 9.672], [2.557, 3.885, 13.208], [6.452, 5.051, 11.287], [5.813, 9.494, 13.672], [7.072, 1.807, 13.938], [4.683, 4.481, 6.837], [4.68, 10.344, 14.447], [3.905, 6.691, 11.008], [4.389, 7.574, 12.284], [8.232, 3.122, 11.45], [3.076, 2.492, 6.074], [3.927, 2.584, 17.196], [9.686, 5.096, 10.233], [6.43, 4.784, 8.719], [7.847, 6.78, 9.684], [9.149, 4.119, 7.732], [1.16, 4.666, 13.211], [2.651, 0.53, 7.61], [2.454, 7.328, 10.595], [9.586, 7.378, 6.718], [9.504, 0.503, 5.293], [8.792, 3.213, 5.293], [6.974, 1.133, 5.103], [3.726, 2.434, 11.228], [6.045, 9.573, 6.448], [3.529, 1.636, 9.808], [5.433, 1.809, 6.99], [8.686, 4.574, 6.238], [7.184, 0.886, 10.194], [5.797, 8.386, 12.499], [9.282, 4.354, 11.643], [1.196, 0.878, 8.244], [8.622, 5.334, 12.741], [10.424, 8.464, 5.821], [9.647, 10.242, 20.051], [9.187, 2.376, 21.007], [2.14, 10.21, 20.596], [5.54, 2.975, 14.981], [10.92, 1.01, 22.896], [3.993, 3.954, 20.618], [5.87, 4.978, 20.51], [7.603, 6.5, 19.024], [2.199, 1.226, 19.186], [10.974, 3.672, 20.62], [10.998, 8.942, 20.6], [5.725, 1.213, 19.251], [7.42, 4.789, 24.284], [2.265, 2.405, 20.93], [5.671, 8.741, 24.649], [6.951, 7.812, 15.624], [5.671, 7.373, 23.179], [3.899, 5.413, 19.16], [3.915, 3.539, 22.699], [7.42, 6.257, 22.89], [10.923, 3.538, 22.702], [10.919, 4.788, 24.287], [3.918, 1.01, 22.893], [3.378, 9.326, 17.24], [5.667, 3.492, 24.649], [2.172, 8.738, 24.65], [10.25, 10.113, 14.66], [10.919, 6.258, 22.894], [3.491, 7.988, 18.875], [2.172, 3.491, 24.661], [2.169, 0.68, 24.711], [9.17, 0.684, 24.71], [10.928, 2.266, 19.094], [9.166, 5.936, 24.708], [7.427, 3.536, 22.701], [5.671, 0.682, 24.703], [1.416, 9.902, 18.091], [5.67, 2.123, 23.178], [7.427, 8.786, 22.696], [9.094, 1.306, 19.116], [2.169, 7.372, 23.176], [2.168, 5.934, 24.708], [9.17, 7.375, 23.176], [2.143, 6.35, 19.43], [5.443, 1.974, 17.014], [7.262, 0.11, 18.358], [3.956, 2.711, 18.922], [2.195, 4.895, 20.921], [10.92, 10.035, 24.282], [4.011, 9.17, 20.602], [2.156, 7.612, 21.06], [5.624, 2.484, 20.99], [3.921, 6.258, 22.894], [7.422, 10.038, 24.28], [10.922, 8.787, 22.695], [5.821, 8.264, 17.79], [7.403, 3.734, 20.689], [9.428, 7.501, 20.993], [2.169, 2.125, 23.185], [9.172, 2.127, 23.183], [3.919, 10.034, 24.28], [9.175, 3.492, 24.66], [10.951, 5.131, 19.236], [5.227, 6.116, 14.426], [3.919, 4.787, 24.285], [7.423, 1.009, 22.891], [5.549, -0.105, 20.676], [5.671, 5.935, 24.711], [9.173, 8.741, 24.652], [5.562, 6.63, 19.212], [3.919, 8.786, 22.694], [8.999, 8.738, 17.322], [9.068, 4.888, 20.663], [1.152, 8.795, 12.463], [9.565, 2.23, 14.657], [6.736, 5.361, 13.172], [4.876, 9.989, 16.022], [9.383, 6.398, 19.448], [1.5, 1.057, 13.17], [2.631, 1.63, 17.186], [3.736, 7.596, 16.182], [5.323, 7.609, 20.906], [9.812, 0.82, 17.204], [1.517, 10.0, 13.811], [5.403, 6.911, 16.007], [5.136, 3.844, 13.1], [10.92, 7.744, 15.731], [6.913, 7.273, 12.828], [7.422, 2.527, 19.091], [0.48, 6.049, 16.201], [1.872, 5.923, 17.253], [5.703, 5.658, 17.202], [0.65, 4.89, 14.76], [8.606, 0.972, 14.059], [1.9, 9.863, 15.74], [4.555, 1.408, 14.241], [3.333, 9.669, 13.794], [10.584, 9.777, 16.69], [7.278, 9.318, 16.925], [7.842, -0.09, 15.468], [4.001, 0.044, 18.766], [10.93, 7.632, 19.006]]}, "run_times": ["melt and quench of 2 cells with the learned potential PET-MAD, 64 runs (174 atoms): 2,181 to 5,642 s each on 4 vCPUs (AMD EPYC, Intel Xeon).", "r²SCAN relaxation, 128 runs (174 atoms): 111 to 949 s each on 16 vCPUs (AMD EPYC, Intel Xeon).", "HSE06 single point, 4 runs (174 atoms): 442 to 530 s each on 16 vCPUs (AMD EPYC)."]}